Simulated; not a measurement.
{"formula": "Y2PdZn", "space_group": "P2_1/m", "property": "optical response and colour of a metal", "method": {"name": "r²SCAN", "program": "dft", "known_error": "In our tests on 21 metals, its reflectance near 633 nm missed the measured one by 4 percentage points in the median, but by 19 to 28 in copper, TiN and AuAl₂, and in an earlier test by 38 in VN."}, "notes": ["The spectrum is that of independent particles, without local fields or spin–orbit coupling. The free electrons' damping isn't calculated, but taken as 0.1 eV. The transitions between bands are smeared by 0.1 eV, and their lifetimes, which would smooth peaks and dips, are left out.", "A reflectance is a flat surface's at normal incidence, and the colour is that of its mirror reflection in daylight. They and ε are means over polarisations. The film is free-standing and has that mean ε, and the sunlight is AM1.5G. The sphere is far smaller than the wavelength, and a value for a range is a mean over photon energy.", "The lowest plasmon is taken as the first energy at which ε₁ rises through zero with an ε₂ under 2, or under 5 if that zero is sharp. The strongest peak of energy loss can lie far higher. Over 8 eV ε₁ often grazes zero, so the plasmon can be many eV wide, and another zero could have counted. Its energy hasn't been tested against measurement."], "caution": "The crystal's structure or ground state is in some doubt; see the notes after the results.", "structure": {"cell": {"a": 5.86, "b": 4.57, "c": 7.433, "beta": 113.57}, "sites": [["Y", "2e", 0.2147, 0.25, 0.4243], ["Y", "2e", 0.2337, 0.25, 0.9167], ["Pd", "2e", 0.6419, 0.25, 0.2943], ["Zn", "2e", 0.6711, 0.25, 0.7987]], "relaxed_in": "r²SCAN", "starting_structure": "a guess, made by putting other elements into a known structure and scaling its cell"}, "values": {"unscreened_plasma_energy_of_free_electrons_eV": 3.23, "least_unscreened_plasma_energy_over_polarisations_eV": 2.67, "polarisation_of_plasmon_and_onset": "in the direction in which the crystal conducts best", "lowest_plasmon_eV": 12.4, "interband_onset_eV": null, "reflectance_percent": {"450 nm": 44, "550 nm": 55, "633 nm": 61, "650 nm": 62}, "permittivity_at_633_nm": {"ε1": -7.8, "ε2": 13}, "interband_ε2": {"0.5 eV": 62, "0.75 eV": 52, "1 eV": 43, "1.25 eV": 31, "1.5 eV": 21, "2 eV": 12, "3 eV": 5.7, "5 eV": 5.7}, "plasmonic_quality_−ε1/ε2_at_633_nm": 0.62, "colour_CIELAB": {"L*": 79, "a*": 1, "b*": 11, "C*": 11}, "sunlight_absorbed_by_an_opaque_piece_percent": 38, "daylight_through_a_10_nm_film_percent": 39, "width_of_hyperbolic_range_eV": 0.0, "absorption_of_a_small_sphere_in_water_um2_per_um3": {"400 to 700 nm": 29, "700 to 1350 nm": 5.2}, "mean_interband_ε2_from_800_to_2500_nm": 41}, "ground_state": {"method": "r²SCAN", "program": "dft", "energy_above_hull_meV_per_atom": 18, "magnetic_order": "none"}, "notes_on_the_results": {"notes": ["The free electrons' plasma energy is 3.23 eV (3.6 at 11° from c, 3.4 along b and 2.7 at 35° from a). The plasmon is given for light polarised in the direction in which the crystal conducts best. That polarisation's ε₁ first rises through zero at 3.34 eV, but with an ε₂ of 5.7 that is too damped to count as a plasmon. The lowest zero that is sharp, or has little loss, is the plasmon at 12.40 eV.", "Up to 8 eV, the mean ε₂ of the transitions between bands has local peaks of 8.5 at 4.1 eV and 5.4 at 6.6 eV. For light polarised in the direction in which the crystal conducts best, the ε₂ of the transitions between bands is already over 1 at 0.3 eV, the lowest energy that is looked at, so no onset is given. A clear window, in which it stays under 1 just above the plasmon, is looked for only where the plasmon lies under 5 eV.", "At 633 nm, by axis, ε is −11 + 19i at 52° from c, −8.0 + 9.4i at 28° from a and −4.1 + 9.0i along b. Depending on the polarisation, the reflectance runs from 52 to 67%, a contrast of 14 points by the unrounded values.", "The absorption of a small sphere of it in water has no strong, clear peak between 0.5 and 5 eV, but rises to 78 μm² per μm³ by 5 eV. The sphere's plasmon needs ε₁ near −3.5 and a small ε₂.", "From 2.53 eV to 5.04 eV, ε₁ is negative for one polarisation and positive for another, and that is the widest of several such stretches. But to count as hyperbolic it has to be larger in size than ε₂ in both, and no such range is 0.05 eV wide. Within that stretch it comes nearest at 2.97 eV, where ε is −4.1 + 6.1i at 35° from c and 4.1 + 6.1i along b.", "The remaining notes are on the crystal's structure and ground state.", "Another structure of this formula, one from Alexandria in space group P4/mmm, lies 7 meV per atom below the crystal."]}, "run_times": {"this_property": ["r²SCAN single point with independent-particle optics (8 atoms, 336 k-points, 168-point k-mesh for the optics, 135 bands, k·p interpolation between the k-points): 3.2 min on 4 vCPUs (Intel Xeon)."]}}